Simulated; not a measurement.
{"step": "NiCp(NO)* → Ni(NO)* + (Cp)*", "covered_by": "Ni*, 9 in the cell, or 7.8 a nm²", "abbreviations": {"Cp": "cyclopentadienyl, C5H5"}, "face": "NiSi(111)", "about": "Part of a network of reactions for the thermal atomic layer deposition of NiSi on itself. The slab was cut from the crystal at rev-vdW-DF2's lattice (a = 5.156, b = 3.364, c = 5.600 Å), and is 8.2 Å thick, with its lowest 57% of atoms held and Ni and Si outermost. In rev-vdW-DF2 it had the lowest surface energy, by only 1 to 3%, of 39 endings of 9 low-index faces that aren't polar, each in its smallest cell, at chemical potentials midway between those of the film's equilibria with its two neighbouring solids. In rev-vdW-DF2's tests of this slab with Cl, CO and an adatom, a finer k-mesh than the energies' moved an energy of adsorption by up to 0.01 eV (0.8%), a wider cell (where the site was the same) by 0.009 eV (0.7%), and more held layers by 0.03 eV (2.3%), where the percentages are of those energies' mean size.", "method": "Plane-wave PAW DFT in our DFT code. rev-vdW-DF2 made the structures and vibrations, from starts that learned potentials proposed, and r²SCAN+rVV10, optB88-vdW and RPBE are single points on those structures. optB88-vdW is close kin to rev-vdW-DF2, so their agreement shows little. RPBE has no dispersion, so it binds large fragments too weakly, to the slab and to each other. A star marks what is adsorbed. Energies are electronic, with no zero-point energy unless they say so. PET-MAD ran with D3 dispersion. The slab is Ni42Si48, with its lowest 51 atoms held, in a cell of 1.16 nm² by 25 Å, with a dipole correction. Its k-mesh is 2×2 shifted for structures and 3×3 shifted for energies, which are extrapolated from a Gaussian smearing of 0.2 eV. Each energy had a search for lower electronic states. rev-vdW-DF2's also tested for a magnet, and the other methods have spin only where it found one. But r²SCAN+rVV10, which favours magnets, was tried with spin on this layer in any case. In a bond or a structure the slab's atoms are marked (s) and the layer's (l), and z is from the slab's highest atom under the layer alone. Atoms count as bonded within 1.22 times the sum of their covalent radii plus 0.1 Å, and hollows of different stacking aren't told apart. Wavenumbers are with the slab held still, so by the reduced mass the stretch of a bond to one of its atoms is too low, by up to about half where that atom is much the lighter. The layer is held still too, so the stretch of a heavy atom's bond to one of its light atoms can be several times too low. The layer serves as the surface. Its atoms stay near their places in the lowest arrangement found in which all touch the slab, and none of the slab's moves by over about 1.8 Å. Each energy is taken against that layer alone. Whatever the equation names is added to the whole layer. Whether such a layer would form, or last at a process's temperature, isn't tested here. Each reactant and product is at its lowest found, in a cell of its own with the whole layer. But NiCp(NO)* was sought by landing the free molecule, so a lower form may lie behind a barrier. A path may pass through such a form, and the values still count from the given one.", "the_layer_alone_in_rev-vdW-DF2": {"copies_by_their_bonds": {"Ni to 1 Ni and 3 Si": 6, "Ni to 2 Ni and 3 Si": 3}, "contacts_of_bonding_length_between_copies": {"Ni–Ni": 9}}, "search": "The learned potential PET-MAD began 32 scans, and refined the lowest. DFT tried 3 of its lowest paths, and a lower one may exist. Moves between sites are taken to be faster than the step.", "known_errors": ["Against 15 barriers of small molecules on Ru, Rh, Ir and NiAl, derived from measurements (three are those of functionals that match molecular beams, one of them RPBE), the mean absolute error was 0.41 eV (46% of the mean size) in rev-vdW-DF2, 0.50 (55%) in r²SCAN+rVV10, 0.35 (39%) in optB88-vdW and 0.16 (18%) in RPBE. On average rev-vdW-DF2 put the 7 from the gas 0.56 eV (77%) too low, the 5 splittings on the surface 0.29 eV (31%) too low and the 3 recombinations 0.28 eV (22%) too high. In rev-vdW-DF2, 29 differences between them of over 0.2 eV (0.87 on average) were 58% off, and 86% had the right sign. So rev-vdW-DF2 missed our pass mark (0.2 eV and 25%, with differences under 50% off and 85% right in sign). RPBE met it. Trends between faces are barely tested. No measured case had a halogen, a precursor or a large ligand, or was on Mo or a silicide.", "In all 26 whole reactions that were checked against tabulated enthalpies (of metal halides, carbonyls and RuO₄), all four methods put the way from the gaseous precursor to the film too far uphill, by a mean 1.6 to 1.9 eV a molecule (47% to 57% of the mean size). Their spread doesn't show this error, and how it's shared among the steps is unknown.", "That check is of clean faces. Among spectators only two values were checked, water's binding among O on Ru and CO's barrier to burning among O on Rh (with 0.44 of a layer, against the measured 0.5), and the mean absolute error was 0.18 eV (20% of the mean size) in rev-vdW-DF2, 0.33 (37%) in r²SCAN+rVV10, 0.18 (21%) in optB88-vdW and 0.27 (30%) in RPBE. These are too few for a pass.", "A lower arrangement may exist. A fragment that is no step's reactant has seldom had such a start.", "Of 161 random states and tops on covered faces, a search twice as long from another seed found one lower by over 0.1 eV for 29 (18%), by 1.12 eV at most, and only a higher one for 25. It found one for 1 of the 2 that had none.", "In 14 random cases with no spin in the narrower cells, VASP's r²SCAN+rVV10 gave the saddles' heights over their two ends within 0.008 eV of this program's on average (1.0% of their mean size), and 0.04 eV at worst."], "outcome": "The top is a saddle that was converged on DFT's forces, with a negative curvature along its mode. DFT relaxations from its two sides gave the structures before and after it. Those could stop at 0.05 eV/Å, so either may be a shelf and no true minimum. The Ni–C distance is already 2.37 Å in the minimum before this saddle, which is past what counts as a bond. DFT also followed that first stretch, and its top lies 0.14 eV lower in rev-vdW-DF2, though that is no converged saddle.", "top_above_the_reactants_eV": {"covered": {"rev-vdW-DF2": 0.49, "r²SCAN+rVV10": 0.59, "optB88-vdW": 0.47, "RPBE": 0.29, "range": "0.30 eV, 65% of their mean size (0.12 eV without RPBE)"}, "clean": {"rev-vdW-DF2": 1.15, "r²SCAN+rVV10": 1.25, "optB88-vdW": 1.18, "RPBE": 1.53}}, "top_above_the_free_molecule_eV": {"covered": {"rev-vdW-DF2": -2.77, "r²SCAN+rVV10": -3.24, "optB88-vdW": -2.74, "RPBE": -1.22, "range": "2.02 eV, 81% of their mean size (0.50 eV without RPBE)", "signs": "agree"}, "clean": {"rev-vdW-DF2": -1.62, "r²SCAN+rVV10": -2.02, "optB88-vdW": -1.68, "RPBE": 0.2}}, "rise_of_the_top_from_the_clean_face_eV": {"rev-vdW-DF2": -1.15, "r²SCAN+rVV10": -1.22, "optB88-vdW": -1.07, "RPBE": -1.42, "range": "0.35 eV, 29% of their mean size (0.15 eV without RPBE)", "signs": "agree"}, "rates": {"about": "By transition-state theory, at kT/h over the highest in free energy of the top and the two sides, with no tunnelling, diffusion or count of equivalent paths. Where two fragments meet, a constant is per site, and is to be multiplied by both coverages. The adsorbate's atoms vibrate harmonically on a rigid slab, with imaginary modes and those under 50 cm⁻¹ raised to that, which understates the entropy of what is loosely bound. They leave out the layer's own vibrations and the entropy of its arrangements. The products apart have no energy here, so no rise to them is counted.", "°C": [200, 300, 400], "forward": {"rev-vdW-DF2_zero_point_change_to_the_top_eV": -0.01, "rev-vdW-DF2_prefactor_over_the_top_at_300_°C_per_s": "5.8e+12", "log10_rate_constant_per_s": {"rev-vdW-DF2": [7.6, 8.5, 9.2], "r²SCAN+rVV10": [6.6, 7.7, 8.5], "optB88-vdW": [7.8, 8.7, 9.3], "RPBE": [9.8, 10.3, 10.7], "range": [3.2, 2.6, 2.2], "range_without_RPBE": [1.2, 1.0, 0.8]}}, "from_the_gas": {"about": "Of an ideal gas that is trapped at every collision, and then either leaves or takes this step, on 15 sites a nm².", "collisions_per_site_and_s_at_10_Pa": [6500.0, 5900.0, 5500.0], "log10_chance_per_collision": {"rev-vdW-DF2": [0.0, 0.0, 0.0], "r²SCAN+rVV10": [0.0, 0.0, 0.0], "optB88-vdW": [0.0, 0.0, 0.0], "RPBE": [0.0, 0.0, 0.0], "range": [0.0, 0.0, 0.0], "range_without_RPBE": [0.0, 0.0, 0.0]}}}, "in_rev-vdW-DF2": {"apart": {"NiCp(NO)*": "Ni to 4 Ni and 2 Si; C to 1 Ni (×3); N to 2 Ni"}, "along_the_path": {"before": {"eV_against_the_top_on_the_structures_mesh": -0.14, "parting_Ni1–C2_Å": 2.37, "bonded": "Ni to 4 Ni and 2 Si; C to 1 Ni (×4); C to 2 Ni; N to 2 Ni"}, "top": {"eV_against_the_top_on_the_structures_mesh": 0.0, "parting_Ni1–C2_Å": 2.68, "bonded": "Ni to 4 Ni and 2 Si; C to 1 Ni (×4); N to 2 Ni"}, "after": {"eV_against_the_top_on_the_structures_mesh": -0.09, "parting_Ni1–C2_Å": 3.09, "bonded": "Ni to 4 Ni and 2 Si; C to 1 Ni (×4); N to 2 Ni"}}, "at_the_top": {"bonds_to_the_slab_Å": {"Ni1–Si(s)": [2.28, 2.67], "Ni1–Ni(s)": [2.46], "Ni1–Ni(l)": [2.49, 2.56, 2.6], "C2–Ni(l)": [2.07], "C4–Ni(l)": [2.11], "C8–Ni(l)": [2.13], "C10–Ni(l)": [2.25], "N12–Ni(l)": [1.89, 1.9]}, "own_bonds_Å": {"C2–C4": 1.45, "C4–C6": 1.43, "C6–C8": 1.44, "C2–C10": 1.42, "C8–C10": 1.45, "Ni1–N12": 1.86, "N12–O13": 1.22}, "bader_charge_e": -0.65, "bader_charges_e": {"Ni1": 0.19, "C2": -0.13, "C4": -0.11, "C6": -0.09, "C8": -0.15, "C10": -0.08, "N12": -0.21, "O13": -0.42}, "work_function_eV": {"the_layer_alone": 4.85, "with_it": 4.47}, "wavenumbers_cm-1": "61i 54 81 107 126 141 142 176 210 218 268 333 370 457 533 562 648 757 771 793 796 841 856 954 974 1017 1032 1067 1225 1289 1307 1367 1389 1433 3019 3044 3118 3132 3139", "structure_Å": "Ni1 0.00 0.00 1.52; C2 -1.96 -0.67 3.22; H3 -0.97 -0.38 3.59; C4 -3.13 0.18 3.18; H5 -3.17 1.23 3.44; C6 -4.27 -0.66 2.94; H7 -5.31 -0.33 2.97; C8 -3.82 -2.01 2.76; H9 -4.42 -2.92 2.89; C10 -2.37 -1.98 2.89; H11 -1.72 -2.85 2.81; N12 1.76 -0.09 2.09; O13 2.05 -0.21 3.27; Si(s) 1.02 0.22 -0.93; Ni(s) -0.71 -1.29 -0.45; Si(s) -1.29 1.04 -0.04; Ni(l) 2.11 1.25 0.80; Ni(l) 1.96 -1.21 0.57; Ni(l) -2.55 -0.45 1.25; Ni(l) -4.63 -1.85 0.80"}}, "notes": ["NiCp(NO)* is bound differently on the clean face (Ni to 1 Ni and 2 Si; N to 2 Si; O to 1 Si), so the two faces' values are of unlike states."], "run_times": ["a search for a fragment's layers with the learned potential PET-MAD (117 atoms): 2,787 s on 16 vCPUs (AMD EPYC).", "anneals by molecular dynamics, and relaxations with a learned potential, and not DFT (99 atoms): 106 s on one shared H100.", "relaxations with a learned potential, and not DFT (99 atoms): 1 s on one shared H100.", "rev-vdW-DF2 relaxation of a slab in our DFT code, 5 runs (99 atoms): 72 to 168 s each on 16 vCPUs (AMD EPYC).", "rev-vdW-DF2 single point on a slab in our DFT code, with a search for lower electronic states, 3 runs (99 to 112 atoms): 52 to 388 s each on 16 vCPUs (AMD EPYC, Intel Xeon).", "a search for a fragment's poses with the learned potential PET-MAD (112 atoms): 1,293 s on 16 vCPUs (Intel Xeon).", "a search for a step's saddles with the learned potential PET-MAD (112 atoms): 2,178 s on 16 vCPUs (AMD EPYC).", "rev-vdW-DF2 search for a saddle and its ends in our DFT code, with the learned potential PET-MAD choosing the steps, 2 runs (112 atoms): 1,728 to 3,067 s each on 16 vCPUs (Intel Xeon).", "r²SCAN+rVV10 single point on a slab in our DFT code, with a search for lower electronic states, 3 runs (99 to 112 atoms): 136 to 554 s each on 16 vCPUs (AMD EPYC, Intel Xeon).", "optB88-vdW single point on a slab in our DFT code, with a search for lower electronic states, 2 runs (99 to 112 atoms): 61 to 76 s each on 16 vCPUs (AMD EPYC).", "RPBE single point on a slab in our DFT code, with a search for lower electronic states, 2 runs (99 to 112 atoms): 68 to 71 s each on 16 vCPUs (AMD EPYC, Intel Xeon).", "r²SCAN+rVV10 single point on a slab in our DFT code, with a search for lower electronic states (112 atoms): 287 s on 32 vCPUs (AMD EPYC).", "rev-vdW-DF2 force constants of an adsorbate by finite differences in our DFT code, 3 runs (112 atoms): 455 to 653 s each on 16 vCPUs (AMD EPYC, Intel Xeon)."]}